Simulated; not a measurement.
{"formula": "SrIrAl4", "space_group": "Pmma", "property": "optical response and colour of a metal", "method": {"name": "r²SCAN", "program": "dft", "known_error": "In our tests on 21 metals, its reflectance near 633 nm missed the measured one by 4 percentage points in the median, but by 19 to 28 in copper, TiN and AuAl₂, and in an earlier test by 38 in VN."}, "notes": ["The spectrum is that of independent particles, without local fields or spin–orbit coupling. The free electrons' damping isn't calculated, but taken as 0.1 eV. The transitions between bands are smeared by 0.1 eV, and their lifetimes, which would smooth peaks and dips, are left out.", "A reflectance is a flat surface's at normal incidence, and the colour is that of its mirror reflection in daylight. They and ε are means over polarisations. The film is free-standing and has that mean ε, and the sunlight is AM1.5G. The sphere is far smaller than the wavelength, and a value for a range is a mean over photon energy.", "The lowest plasmon is taken as the first energy at which ε₁ rises through zero with an ε₂ under 2, or under 5 if that zero is sharp. The strongest peak of energy loss can lie far higher. Over 8 eV ε₁ often grazes zero, so the plasmon can be many eV wide, and another zero could have counted. Its energy hasn't been tested against measurement."], "structure": {"cell": {"a": 7.943, "b": 4.113, "c": 7.306}, "sites": [["Sr", "2e", 0.25, 0, 0.3912], ["Ir", "2e", 0.25, 0, 0.8217], ["Al", "2a", 0, 0, 0], ["Al", "2f", 0.25, 0.5, 0.0489], ["Al", "4j", 0.0695, 0.5, 0.7186]], "relaxed_in": "r²SCAN", "starting_structure": "a calculated one from the Alexandria database"}, "values": {"unscreened_plasma_energy_of_free_electrons_eV": 3.91, "least_unscreened_plasma_energy_over_polarisations_eV": 3.17, "polarisation_of_plasmon_and_onset": "along b", "lowest_plasmon_eV": 14.65, "interband_onset_eV": null, "reflectance_percent": {"450 nm": 55, "550 nm": 56, "633 nm": 50, "650 nm": 50}, "permittivity_at_633_nm": {"ε1": 11, "ε2": 22}, "interband_ε2": {"0.5 eV": 16, "0.75 eV": 11, "1 eV": 12, "1.25 eV": 11, "1.5 eV": 14, "2 eV": 22, "3 eV": 16, "5 eV": 7.3}, "colour_CIELAB": {"L*": 79, "a*": -3, "b*": -1, "C*": 3}, "sunlight_absorbed_by_an_opaque_piece_percent": 49, "daylight_through_a_10_nm_film_percent": 18, "width_of_hyperbolic_range_eV": 0.0, "absorption_of_a_small_sphere_in_water_um2_per_um3": {"400 to 700 nm": 11, "700 to 1350 nm": 5.8}, "mean_interband_ε2_from_800_to_2500_nm": 12}, "ground_state": {"method": "r²SCAN", "program": "dft", "energy_above_hull_meV_per_atom": 13, "magnetic_order": "none"}, "notes_on_the_results": {"notes": ["The free electrons' plasma energy is 3.91 eV (3.9 along a, 4.5 along b and 3.2 along c). The plasmon is given for light polarised along b, where the crystal conducts best. That polarisation's ε₁ first rises through zero at 1.16 eV, but with an ε₂ of 6.1 that is too damped to count as a plasmon. The lowest zero that is sharp, or has little loss, is the plasmon at 14.65 eV.", "Up to 8 eV, the mean ε₂ of the transitions between bands has a local peak of 26 at 2.2 eV. For light polarised along b, the ε₂ of the transitions between bands is already over 1 at 0.3 eV, the lowest energy that is looked at, so no onset is given. A clear window, in which it stays under 1 just above the plasmon, is looked for only where the plasmon lies under 5 eV.", "At 633 nm, by axis, ε is 12 + 24i along a, 14 + 13i along b and 7.4 + 29i along c. Depending on the polarisation, it reflects 52% along a, 42% along b and 56% along c, a contrast of 14 points.", "Between 0.5 and 5 eV, a small sphere of it in water absorbs with its most prominent peak at 1.10 eV, where its cross-section for each volume is 8.9 μm² per μm³ and ε is −2.7 + 6.5i for the polarisation that absorbs most. By 5 eV that cross-section has risen further, to 67. The sphere's plasmon needs ε₁ near −3.5 and a small ε₂.", "From 2.23 eV to 3.30 eV, ε₁ is negative for one polarisation and positive for another, and that is the widest of several such stretches. But to count as hyperbolic it has to be larger in size than ε₂ in both, and no such range is 0.05 eV wide. Within that stretch it comes nearest at 2.57 eV, where ε is 0.15 + 23i along a, 5.9 + 21i along b and −5.5 + 20i along c."]}, "run_times": {"this_property": ["r²SCAN single point with independent-particle optics (12 atoms, 270 k-points, 135-point k-mesh for the optics, 129 bands, k·p interpolation between the k-points): 1.8 min on 4 vCPUs (AMD EPYC)."]}}